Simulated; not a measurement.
{"formula": "MnAu3Al2", "space_group": "Cmmm", "property": "Bader charges", "method": {"name": "r²SCAN, with Bader's analysis of the density", "program": "our DFT code", "known_error": "In our tests on over 100 crystals, our DFT code's and VASP's mean charges of an element differed by 0.01 e in the median, and by about 0.3 e at most, in perchlorates, where our DFT code's match a calculation with all the electrons."}, "notes": ["Sites are numbered by element in the order of the structure's list, and are given only where an element's atoms differ by 0.05 e or more.", "A Bader charge is not an oxidation state: in a salt it's usually smaller, and in an alloy it also counts how the atoms share the space.", "Our own script averages the atoms' charges, and gives any maximum of the density on a bond between two like atoms of a non-metal or metalloid to those atoms.", "Electrons between the atoms, as in an electride, count as an atom's unless the density has a maximum there.", "The values leave out spin–orbit coupling.", "The remaining notes are on the crystal's structure and ground state.", "r²SCAN can give a metal moments that are too large, or that the real one lacks, and can choose the wrong order."], "structure": {"cell": {"a": 4.345, "b": 13.069, "c": 6.821}, "sites": [["Mn", "4i", 0, 0.172, 0], ["Au", "4k", 0, 0, 0.2381], ["Au", "8n", 0, 0.3341, 0.2673], ["Al", "2b", 0.5, 0, 0], ["Al", "2c", 0.5, 0, 0.5], ["Al", "4j", 0, 0.161, 0.5]], "relaxed_in": "r²SCAN", "starting_structure": "a calculated one from the Alexandria database"}, "values": {"mean_charges_e": {"Mn": 0.94, "Au": -1.52, "Al": 1.81}, "charges_of_unlike_sites_e": {"Au1": -1.56, "Au2": -1.5, "Al1": 1.74, "Al2": 1.8, "Al3": 1.86}, "mean_basin_volumes_Å3": {"Mn": 11.4, "Au": 23.7, "Al": 7.2}}, "ground_state": {"method": "r²SCAN", "program": "our DFT code", "energy_above_hull_meV_per_atom": 68, "magnetic_order": "antiferromagnetic"}, "run_times": {"this_property": ["Our DFT code, r²SCAN single point with Bader charges (24 atoms, 240 k-points, spin-polarised): 92 s on 16 vCPUs (Intel Xeon)."]}}